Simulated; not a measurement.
{"series": "Ions by the loss of CO from W(CO)4L (L neutral), in the gas", "what_changes": "the ligand L", "about": "These values are gathered from the members' own records, and the series may have further members that aren't given here. A pair of members is compared in the methods that have both. The methods disagree on it if two put it in opposite orders, each by more than any stated margin, and it's otherwise too close to tell if one is within that margin. Signs are counted likewise. A percentage is null where the mean size is within the margin. Agreement between methods doesn't show that they're right.", "quantities": [{"quantity": "the threshold at 0 K of dissociative ionisation, in eV", "methods_and_checks": ["A threshold is the least energy that an electron has to bring for the parts at rest, with no barrier or resonance calculated, and a negative one means that the step gives out energy. Single points in PySCF, in a triple-zeta basis with diffuse functions (quadruple zeta for CCSD(T)), on ωB97X-D3(BJ) structures, with a shared spin–orbit shift and, unless the value is vertical, zero-point energy. A member may never have been made. Each ion has the lowest form that any start reached. Other isomers weren't searched for, and may lie lower. The check that follows covers only the members that are marked as within it. On 16 measured thresholds of dissociative ionisation (of halomethanes, three hydrides and three carbonyls), ωB97M-V is off by a mean of 0.25 eV (2.1%), which passes the limit of 3% that was set beforehand, as do its trends."], "members": [{"member": "e⁻ + W(C2H4)(CO)4 → W(C2H4)(CO)3⁺ + CO + 2 e⁻ (L = C2H4, ethylene)", "note": "ωB97M-V lies 0.54 eV outside the other functionals' range for this value, so the main value is unsure. In smaller compounds of transition metals where it did so, CCSD(T) usually lay towards the others.", "ωB97M-V": 9.21, "PBE0-D3(BJ)": 9.75, "r²SCAN-D4": 9.91, "B2GP-PLYP-D3(BJ)": 9.76}, {"member": "e⁻ + W(vtms)(CO)4 → W(vtms)(CO)3⁺ + CO + 2 e⁻ (L = vtms, vinyltrimethylsilane)", "note": "W(vtms)(CO)4 has 1 further W–H contact at a bonding distance (2.14 Å). ωB97M-V lies 0.45 eV outside the other functionals' range for this value, so the main value is unsure. In smaller compounds of transition metals where it did so, CCSD(T) usually lay towards the others.", "ωB97M-V": 8.3, "PBE0-D3(BJ)": 8.74, "r²SCAN-D4": 8.9, "B2GP-PLYP-D3(BJ)": 8.83}, {"member": "e⁻ + W(CO)5 → W(CO)4⁺ + CO + 2 e⁻ (L = CO, carbonyl)", "note": "ωB97M-V lies 0.59 eV outside the other functionals' range for this value, so the main value is unsure. In smaller compounds of transition metals where it did so, CCSD(T) usually lay towards the others.", "ωB97M-V": 9.66, "PBE0-D3(BJ)": 10.25, "r²SCAN-D4": 10.44, "B2GP-PLYP-D3(BJ)": 10.3}, {"member": "e⁻ + W(CO)4(N2) → W(CO)3(N2)⁺ + CO + 2 e⁻ (L = N2, dinitrogen)", "note": "ωB97M-V lies 0.63 eV outside the other functionals' range for this value, so the main value is unsure. In smaller compounds of transition metals where it did so, CCSD(T) usually lay towards the others.", "ωB97M-V": 9.41, "PBE0-D3(BJ)": 10.04, "r²SCAN-D4": 10.26, "B2GP-PLYP-D3(BJ)": 10.08}, {"member": "e⁻ + W(CO)4(CNMe) → W(CO)3(CNMe)⁺ + CO + 2 e⁻ (L = CNMe, methyl isocyanide)", "note": "ωB97M-V lies 0.59 eV outside the other functionals' range for this value, so the main value is unsure. In smaller compounds of transition metals where it did so, CCSD(T) usually lay towards the others.", "ωB97M-V": 8.74, "PBE0-D3(BJ)": 9.33, "r²SCAN-D4": 9.5, "B2GP-PLYP-D3(BJ)": 9.36}, {"member": "e⁻ + W(CO)4(PF3) → W(CO)3(PF3)⁺ + CO + 2 e⁻ (L = PF3, trifluorophosphine)", "note": "ωB97M-V lies 0.54 eV outside the other functionals' range for this value, so the main value is unsure. In smaller compounds of transition metals where it did so, CCSD(T) usually lay towards the others.", "ωB97M-V": 9.76, "PBE0-D3(BJ)": 10.29, "r²SCAN-D4": 10.44, "B2GP-PLYP-D3(BJ)": 10.36}, {"member": "e⁻ + W(CO)4(PH3) → W(CO)3(PH3)⁺ + CO + 2 e⁻ (L = PH3, phosphine)", "note": "ωB97M-V lies 0.55 eV outside the other functionals' range for this value, so the main value is unsure. In smaller compounds of transition metals where it did so, CCSD(T) usually lay towards the others.", "ωB97M-V": 9.08, "PBE0-D3(BJ)": 9.63, "r²SCAN-D4": 9.81, "B2GP-PLYP-D3(BJ)": 9.7}, {"member": "e⁻ + W(CO)4(PMe3) → W(CO)3(PMe3)⁺ + CO + 2 e⁻ (L = PMe3, trimethylphosphine)", "note": "ωB97M-V lies 0.51 eV outside the other functionals' range for this value, so the main value is unsure. In smaller compounds of transition metals where it did so, CCSD(T) usually lay towards the others.", "ωB97M-V": 8.7, "PBE0-D3(BJ)": 9.21, "r²SCAN-D4": 9.38, "B2GP-PLYP-D3(BJ)": 9.31}, {"member": "e⁻ + W(CO)4(NH3) → W(CO)3(NH3)⁺ + CO + 2 e⁻ (L = NH3, ammine)", "note": "ωB97M-V lies 0.56 eV outside the other functionals' range for this value, so the main value is unsure. In smaller compounds of transition metals where it did so, CCSD(T) usually lay towards the others.", "ωB97M-V": 8.66, "PBE0-D3(BJ)": 9.22, "r²SCAN-D4": 9.41, "B2GP-PLYP-D3(BJ)": 9.29}, {"member": "e⁻ + W(CO)4(NMe3) → W(CO)3(NMe3)⁺ + CO + 2 e⁻ (L = NMe3, trimethylamine)", "note": "ωB97M-V lies 0.53 eV outside the other functionals' range for this value, so the main value is unsure. In smaller compounds of transition metals where it did so, CCSD(T) usually lay towards the others.", "ωB97M-V": 8.26, "PBE0-D3(BJ)": 8.79, "r²SCAN-D4": 8.97, "B2GP-PLYP-D3(BJ)": 8.88}, {"member": "e⁻ + W(CO)4(py) → W(CO)3(py)⁺ + CO + 2 e⁻ (L = py, pyridine)", "note": "ωB97M-V lies 0.54 eV outside the other functionals' range for this value, so the main value is unsure. In smaller compounds of transition metals where it did so, CCSD(T) usually lay towards the others.", "ωB97M-V": 8.27, "PBE0-D3(BJ)": 8.81, "r²SCAN-D4": 8.98, "B2GP-PLYP-D3(BJ)": 8.88}, {"member": "e⁻ + W(CO)4(NCMe) → W(CO)3(NCMe)⁺ + CO + 2 e⁻ (L = NCMe, acetonitrile)", "note": "W(CO)4(NCMe) has 1 further W–C contact at a bonding distance (2.12 Å). ωB97M-V lies 0.47 eV outside the other functionals' range for this value, so the main value is unsure. In smaller compounds of transition metals where it did so, CCSD(T) usually lay towards the others.", "ωB97M-V": 8.5, "PBE0-D3(BJ)": 8.99, "r²SCAN-D4": 9.15, "B2GP-PLYP-D3(BJ)": 8.97}, {"member": "e⁻ + W(CO)4(thf) → W(CO)3(thf)⁺ + CO + 2 e⁻ (L = thf, tetrahydrofuran)", "note": "ωB97M-V lies 0.52 eV outside the other functionals' range for this value, so the main value is unsure. In smaller compounds of transition metals where it did so, CCSD(T) usually lay towards the others.", "ωB97M-V": 8.36, "PBE0-D3(BJ)": 8.87, "r²SCAN-D4": 9.03, "B2GP-PLYP-D3(BJ)": 8.93}, {"member": "e⁻ + W(CO)4(SMe2) → W(CO)3(SMe2)⁺ + CO + 2 e⁻ (L = SMe2, dimethyl sulfide)", "note": "ωB97M-V lies 0.52 eV outside the other functionals' range for this value, so the main value is unsure. In smaller compounds of transition metals where it did so, CCSD(T) usually lay towards the others.", "ωB97M-V": 8.76, "PBE0-D3(BJ)": 9.27, "r²SCAN-D4": 9.44, "B2GP-PLYP-D3(BJ)": 9.37}], "agreement": {"margin": 0.05, "all methods": {"on_each_member's_sign": {"agree": 14, "disagree": 0}, "on_each_pair's_order": {"agree": 80, "disagree": 0, "too_close_to_tell": 11}}, "PBE0-D3(BJ) against ωB97M-V": {"on_each_member's_sign": {"agree": 14, "disagree": 0}, "on_each_pair's_order": {"agree": 83, "disagree": 0, "too_close_to_tell": 8}, "mean_difference": 0.537, "mean_absolute_difference_as_percent_of_the_mean_size": 6.1, "mean_absolute_difference_in_changes_between_members_as_percent_of_their_mean_size": 9.0}, "r²SCAN-D4 against ωB97M-V": {"on_each_member's_sign": {"agree": 14, "disagree": 0}, "on_each_pair's_order": {"agree": 82, "disagree": 0, "too_close_to_tell": 9}, "mean_difference": 0.711, "mean_absolute_difference_as_percent_of_the_mean_size": 8.0, "mean_absolute_difference_in_changes_between_members_as_percent_of_their_mean_size": 11.7}, "B2GP-PLYP-D3(BJ) against ωB97M-V": {"on_each_member's_sign": {"agree": 14, "disagree": 0}, "on_each_pair's_order": {"agree": 82, "disagree": 0, "too_close_to_tell": 9}, "mean_difference": 0.596, "mean_absolute_difference_as_percent_of_the_mean_size": 6.8, "mean_absolute_difference_in_changes_between_members_as_percent_of_their_mean_size": 9.3}}}, {"quantity": "the threshold at 0 K of dissociative attachment, with the electron on what remains, in eV", "methods_and_checks": ["A threshold is the least energy that an electron has to bring for the parts at rest, with no barrier or resonance calculated, and a negative one means that the step gives out energy. Single points in PySCF, in a triple-zeta basis with diffuse functions (quadruple zeta for CCSD(T)), on ωB97X-D3(BJ) structures, with a shared spin–orbit shift and, unless the value is vertical, zero-point energy. A member may never have been made. Each ion has the lowest form that any start reached. Other isomers weren't searched for, and may lie lower. Thresholds of attachment aren't checked against measurements."], "members": [{"member": "e⁻ + W(C2H4)(CO)4 → W(C2H4)(CO)3⁻ + CO (L = C2H4, ethylene)", "ωB97M-V": 0.0, "PBE0-D3(BJ)": 0.09, "r²SCAN-D4": 0.05, "B2GP-PLYP-D3(BJ)": 0.11}, {"member": "e⁻ + W(vtms)(CO)4 → W(vtms)(CO)3⁻ (rearranged) + CO (L = vtms, vinyltrimethylsilane)", "note": "W(vtms)(CO)4 has 1 further W–H contact at a bonding distance (2.14 Å). W(vtms)(CO)3⁻ has 2 stretched or broken W–C bonds (3.78, 3.92 Å) and 2 stretched or broken W–H bonds (3.33, 3.51 Å). So this value isn't comparable with an intact ion's.", "ωB97M-V": -0.04, "PBE0-D3(BJ)": 0.0, "r²SCAN-D4": -0.05, "B2GP-PLYP-D3(BJ)": 0.08}, {"member": "e⁻ + W(CO)5 → W(CO)4⁻ + CO (L = CO, carbonyl)", "ωB97M-V": -0.03, "PBE0-D3(BJ)": -0.01, "r²SCAN-D4": -0.08, "B2GP-PLYP-D3(BJ)": 0.01}, {"member": "e⁻ + W(CO)4(N2) → W(CO)3(N2)⁻ + CO (L = N2, dinitrogen)", "ωB97M-V": 0.1, "PBE0-D3(BJ)": 0.12, "r²SCAN-D4": 0.05, "B2GP-PLYP-D3(BJ)": 0.26}, {"member": "e⁻ + W(CO)4(CNMe) → W(CO)3(CNMe)⁻ + CO (L = CNMe, methyl isocyanide)", "ωB97M-V": 0.38, "PBE0-D3(BJ)": 0.42, "r²SCAN-D4": 0.32, "B2GP-PLYP-D3(BJ)": 0.5}, {"member": "e⁻ + W(CO)4(PF3) → W(CO)3(PF3)⁻ + CO (L = PF3, trifluorophosphine)", "ωB97M-V": -0.19, "PBE0-D3(BJ)": -0.1, "r²SCAN-D4": -0.14, "B2GP-PLYP-D3(BJ)": -0.1}, {"member": "e⁻ + W(CO)4(PH3) → W(CO)3(PH3)⁻ + CO (L = PH3, phosphine)", "ωB97M-V": 0.44, "PBE0-D3(BJ)": 0.52, "r²SCAN-D4": 0.48, "B2GP-PLYP-D3(BJ)": 0.5}, {"member": "e⁻ + W(CO)4(PMe3) → W(CO)3(PMe3)⁻ + CO (L = PMe3, trimethylphosphine)", "ωB97M-V": 0.66, "PBE0-D3(BJ)": 0.77, "r²SCAN-D4": 0.73, "B2GP-PLYP-D3(BJ)": 0.71}, {"member": "e⁻ + W(CO)4(NH3) → W(CO)3(NH3)⁻ + CO (L = NH3, ammine)", "ωB97M-V": 0.86, "PBE0-D3(BJ)": 0.91, "r²SCAN-D4": 0.94, "B2GP-PLYP-D3(BJ)": 0.86}, {"member": "e⁻ + W(CO)4(NMe3) → W(CO)3(NMe3)⁻ + CO (L = NMe3, trimethylamine)", "ωB97M-V": 0.95, "PBE0-D3(BJ)": 1.01, "r²SCAN-D4": 1.01, "B2GP-PLYP-D3(BJ)": 0.98}, {"member": "e⁻ + W(CO)4(py) → W(CO)3(py)⁻ + CO (L = py, pyridine)", "ωB97M-V": 0.02, "PBE0-D3(BJ)": 0.12, "r²SCAN-D4": 0.11, "B2GP-PLYP-D3(BJ)": 0.24}, {"member": "e⁻ + W(CO)4(NCMe) → W(CO)3(NCMe)⁻ (rearranged) + CO (L = NCMe, acetonitrile)", "note": "W(CO)4(NCMe) has 1 further W–C contact at a bonding distance (2.12 Å). W(CO)3(NCMe)⁻ has 1 stretched or broken W–N bond (3.38 Å), 1 stretched or broken C–C bond (3.03 Å) and 1 new W–C contact at a bonding distance (2.20 Å). So this value isn't comparable with an intact ion's. That form came from a start with a ligand already split, which anions with most other ligands didn't have.", "ωB97M-V": -0.89, "PBE0-D3(BJ)": -0.47, "r²SCAN-D4": -0.5}, {"member": "e⁻ + W(CO)4(thf) → W(CO)3(thf)⁻ + CO (L = thf, tetrahydrofuran)", "ωB97M-V": 1.02, "PBE0-D3(BJ)": 1.11, "r²SCAN-D4": 1.11, "B2GP-PLYP-D3(BJ)": 1.06}, {"member": "e⁻ + W(CO)4(SMe2) → W(CO)3(SMe2)⁻ (rearranged) + CO (L = SMe2, dimethyl sulfide)", "note": "W(CO)3(SMe2)⁻ has 1 stretched or broken C–S bond (3.94 Å) and 1 new W–C contact at a bonding distance (2.20 Å). So this value isn't comparable with an intact ion's. That form came from a start with a ligand already split, which anions with most other ligands didn't have.", "ωB97M-V": -0.98, "PBE0-D3(BJ)": -0.6, "r²SCAN-D4": -0.68}]}]}